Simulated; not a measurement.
{"formula": "Rb5Ce2F12", "space_group": "C2/m", "property": "relaxed structure and formation energy", "method": {"name": "r²SCAN+U (U = 1 eV on Ce)", "program": "dft", "known_error": "On oxides and halides of Ce and uranium in our tests, it missed measured formation enthalpies by 0.04 eV per atom on average."}, "notes": ["A learned potential took the relaxation's first steps, and DFT finished it. No distortion of lower symmetry was looked for, except any that an order of spins or orbitals brings, so the crystal may be unstable against one.", "The hull is built from a list of measured and predicted phases of these elements, in the same method. Most of those were relaxed by a learned potential and then loosely by DFT, which in a few left the potential's cell as it was.", "The energies of the metals with a U, and of O₂, F₂ and Cl₂, each have a shift that is fitted to measured formation enthalpies.", "In our tests on fluorides of Cr and Co, the method favoured the metal's higher valence by about 0.2 eV per metal atom, which bears on the energy above the hull.", "A label such as Rb1 counts that element's sites, in the structure's order.", "The formation energy is relative to bcc Rb, Ce's fitted energy and F₂'s fitted energy.", "Our list of phases has no other structure of this formula, so none was compared.", "The electrons with a U may settle in several states, and this is the lowest that a search found in this cell. The moment on Ce is the spin alone, without the orbital moment, which opposes the spin and is usually larger.", "r²SCAN+U can choose the wrong magnetic order, or give one to a crystal that really has none."], "caution": "Some of these results are doubtful; see the notes after them.", "values": {"formation_energy_eV_per_atom": -3.574, "energy_above_hull_meV_per_atom": 25, "band_gap_eV": 0.0, "states_at_fermi_level_per_eV_per_atom": 0.57, "unenhanced_sommerfeld_coefficient_mJ_per_K2_per_mol_of_atoms": 1.34, "density_g_per_cm3": 4.04, "volume_Å3_per_atom": 20.24, "magnetic_order": "ferromagnetic", "kind_of_order_is_decided_in_this_method": false, "net_moment_μB_per_formula_unit": 1.0, "dimensions_of_bonding": 3, "is_polar": false, "nearest_neighbours_Å": {"Ce–F": 2.26, "Rb–F": 2.71}, "neighbours": {"Rb1": "6 F (2 at 2.73 and 4 at 2.75 Å)", "Rb2": "10 F (5 at 2.75 to 2.81 and 5 at 3.21 to 3.48 Å)", "Rb3": "6 F at 2.71 to 3.09 Å", "Ce": "8 F (2 at 2.26, 2 at 2.27 and 4 at 2.42 Å)", "F1": "2 Ce at 2.42 Å (118° apart) and 2 Rb at 2.73 and 2.77 Å", "F2": "2 Ce at 2.42 Å (115° apart) and 3 Rb (1 at 2.79, 1 at 3.07 and 1 at 3.21 Å)", "F3": "1 Ce at 2.27 Å and 4 Rb (3 at 2.75 to 3.09 and 1 at 3.48 Å)", "F4": "1 Ce at 2.26 Å and 3 Rb (1 at 2.71, 1 at 2.75 and 1 at 3.27 Å)"}, "shortest_distances_of_other_pairs_Å": {"Rb–Rb": 3.55, "Rb–Ce": 3.94}, "lowest_mixture_of_other_formulas": [{"formula": "Rb5CeF9", "space_group": "Cmc2_1", "share_of_atoms": 0.526, "formation_energy_eV_per_atom": -3.349, "structure_is_by_analogy": true}, {"formula": "RbCeF4", "space_group": "Pnma", "share_of_atoms": 0.316, "formation_energy_eV_per_atom": -3.995, "structure_is_from": "the Materials Project"}, {"formula": "Rb2CeF6", "space_group": "C2/c", "share_of_atoms": 0.158, "formation_energy_eV_per_atom": -3.642, "structure_is_by_analogy": true}], "energy_above_that_mixture_meV_per_atom": 25}, "structure": {"cell": {"a": 13.808, "b": 8.233, "c": 6.838, "beta": 98.36}, "sites": [["Rb", "2a", 0, 0, 0], ["Rb", "4i", 0.2418, 0, 0.489], ["Rb", "4i", 0.3618, 0, 0.9848], ["Ce", "4h", 0, 0.2516, 0.5], ["F", "4i", 0.067, 0, 0.6432], ["F", "4i", 0.4694, 0, 0.67], ["F", "8j", 0.1023, 0.2052, 0.2739], ["F", "8j", 0.1418, 0.3001, 0.7011]], "relaxed_in": "r²SCAN+U (U = 1 eV on Ce)", "before_relaxation": {"source": "a calculated one from the Alexandria database", "space_group": "C2/m", "cell": {"a": 13.97, "b": 8.363, "c": 6.901, "beta": 98.48}, "sites": [["Rb", "2a", 0, 0, 0], ["Rb", "4i", 0.2405, 0, 0.4796], ["Rb", "4i", 0.3614, 0, 0.9824], ["Ce", "4h", 0, 0.2518, 0.5], ["F", "4i", 0.0677, 0, 0.6419], ["F", "4i", 0.4673, 0, 0.6664], ["F", "8j", 0.1004, 0.2055, 0.2736], ["F", "8j", 0.1398, 0.3005, 0.7032]]}}, "notes_on_the_results": {"notes": ["The states at the Fermi level are averaged over about 0.1 eV. Its bands overlap so little that this average may be what gives it most of them, so they and the Sommerfeld coefficient are only rough.", "Through its 8 F, Ce shares edges with 2 Ce. That count leaves out Rb.", "The relaxed crystal is itself among the listed phases, one from Alexandria.", "The magnetic order is undecided, since the lowest states are too close to rank with confidence.", "Occupations of the f shells' natural orbitals, out of 1 for each spin, with U = 1 eV on Ce: Ce, majority 0.51, 0.06, 0.05, 0.03, 0.02 × 3 and minority 0.05, 0.04, 0.03, 0.02 × 3, 0.01.", "Any gap is under 0.05 eV, as the valence and conduction bands touch or nearly do. They are at most 0.03 eV apart.", "The crystal comes out as a metal with its U, which suits insulators: a U favours moments, and an order of charges or orbitals that would open a gap can be missed."]}, "run_times": {"relaxation_and_ground_state": ["The learned potential PET-MAD, first guess at the structure, which DFT may not use (19 atoms): 10 s on 4 vCPUs (Intel Xeon).", "r²SCAN+U single point, 5 runs (19 atoms): from 15 s (18 k-points, spin-polarised, light settings) to 91 s (30 k-points, spin-polarised) on 4 vCPUs, summing to 4.1 min.", "r²SCAN+U single point, 18 runs (spin-polarised): from 10 s (19 atoms, 60 k-points, light settings) to 3.9 min (38 atoms, 120 k-points) on 16 vCPUs, summing to 14 min.", "r²SCAN+U search for the lowest filling of the orbitals, 2 runs (19 atoms, 9 k-points, spin-polarised, light settings): 21 to 27 s each on 4 vCPUs (Intel Xeon).", "r²SCAN+U relaxation (19 atoms, 120 k-points, spin-polarised, 8 steps): 5.4 min on 16 vCPUs (Intel Xeon).", "r²SCAN+U single point with band energies, 2 runs (19 atoms, 240 k-points, spin-polarised): 48 s (bands at 21 k-points) and 81 s (bands at 185 k-points) on 16 vCPUs (AMD EPYC).", "Together these used 6.1 vCPU-hours."]}}